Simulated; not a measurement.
{"formula": "RbNaMgP2O7", "space_group": "Pna2_1", "property": "Bader charges", "method": {"name": "r²SCAN, with Bader's analysis of the density", "program": "our DFT code", "known_error": "In our tests on over 100 crystals, our DFT code's and VASP's mean charges of an element differed by 0.01 e in the median, and by about 0.3 e at most, in perchlorates, where our DFT code's match a calculation with all the electrons."}, "notes": ["A Bader charge is not an oxidation state: in a salt it's usually smaller, and in an alloy it also counts how the atoms share the space.", "Our own script averages the atoms' charges, and gives any maximum of the density on a bond between two like atoms of a non-metal or metalloid to those atoms.", "The remaining notes are on the crystal's structure and ground state.", "The gap in r²SCAN is typically 20 to 30% too narrow, by our tests."], "structure": {"cell": {"a": 14.702, "b": 5.161, "c": 9.472}, "sites": [["Rb", "4a", 0.0929, 0.0126, 0], ["Na", "4a", 0.1471, 0.5453, 0.3319], ["Mg", "4a", 0.1835, 0.0073, 0.5854], ["P", "4a", 0.0531, 0.4863, 0.6161], ["P", "4a", 0.2164, 0.4978, 0.7757], ["O", "4a", 0.0458, 0.5252, 0.1527], ["O", "4a", 0.0847, 0.7421, 0.5531], ["O", "4a", 0.0873, 0.2633, 0.5246], ["O", "4a", 0.107, 0.4565, 0.7684], ["O", "4a", 0.2341, 0.784, 0.7474], ["O", "4a", 0.2419, 0.413, 0.9234], ["O", "4a", 0.2432, 0.8156, 0.1661]], "relaxed_in": "r²SCAN", "starting_structure": "a measured one from the Crystallography Open Database"}, "values": {"mean_charges_e": {"Rb": 0.9, "Na": 0.9, "Mg": 1.78, "P": 3.86, "O": -1.61}, "mean_basin_volumes_Å3": {"Rb": 27.1, "Na": 9.1, "Mg": 5.0, "P": 2.9, "O": 18.0}}, "ground_state": {"method": "r²SCAN", "program": "our DFT code", "energy_above_hull_meV_per_atom": 0, "magnetic_order": "none"}, "notes_on_the_results": {"notes": ["The basins leave out 4% of the cell, where the density is under 0.001 electrons per bohr³."]}, "run_times": {"this_property": ["Our DFT code, r²SCAN single point with Bader charges (48 atoms, 60 k-points): 59 s on 16 vCPUs (AMD EPYC)."]}}